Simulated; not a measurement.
{"formula": "TlCd3Cl7", "space_group": "C2/m", "property": "relaxed structure and formation energy", "method": {"name": "r²SCAN+rVV10", "program": "our DFT code"}, "notes": ["The values with spin–orbit coupling rest on a further run, with no atom moved. All the others leave it out. In our tests on six compounds, our DFT code and VASP differed by 0.01 eV per atom on average in the coupling's effect on the formation energy.", "The hull is built from a list of measured and predicted phases of these elements, in the same method. Most of those were relaxed by a learned potential and then loosely by DFT, which in a few left the potential's cell as it was.", "Without spin–orbit coupling, which lowers free atoms of Tl, Pb, Bi and Po, the cohesive energy is too high.", "A label such as Cd1 counts that element's sites, in the structure's order.", "The formation energy is relative to hcp Tl, hcp Cd and Cl₂ molecules.", "Our list of phases has no other structure of this formula, so none was compared.", "Without spin–orbit coupling, the gap in r²SCAN+rVV10 of a halide of Tl or Pb is typically about 10% too narrow."], "caution": "Some of these results are doubtful; see the notes after them.", "values": {"formation_energy_eV_per_atom": -1.347, "energy_above_hull_meV_per_atom": 60, "cohesive_energy_eV_per_atom": 2.76, "band_gap_eV": 3.17, "gap_is_direct": false, "least_direct_gap_eV": 3.51, "density_g_per_cm3": 4.88, "volume_Å3_per_atom": 24.44, "magnetic_order": "none", "formation_energy_with_spin_orbit_eV_per_atom": -1.328, "band_gap_with_spin_orbit_eV": 3.17, "least_direct_gap_with_spin_orbit_eV": 3.48, "dimensions_of_bonding": 3, "is_polar": false, "nearest_neighbours_Å": {"Cd–Cl": 2.54, "Tl–Cl": 3.25}, "neighbours": {"Tl": "8 Cl (4 at 3.25 and 4 at 3.37 Å)", "Cd1": "6 Cl (2 at 2.57 and 4 at 2.64 Å) [CdCl₆ octahedron, angles 85 to 95°]", "Cd2": "7 Cl (5 at 2.54 to 2.71 and 2 at 3.24 Å) [distorted CdCl₇ pentagonal bipyramid]", "Cl1": "2 Cd at 2.66 Å (180° apart) and 2 Tl at 3.25 Å", "Cl2": "3 Cd (1 at 2.57 and 2 at 2.71 Å) and 1 Tl at 3.25 Å", "Cl3": "3 Cd (1 at 2.54, 1 at 2.64 and 1 at 3.24 Å, the nearest two 97° apart) and 1 Tl at 3.37 Å"}, "shortest_distances_of_other_pairs_Å": {"Cd–Cd": 3.87}, "lowest_mixture_of_other_formulas": [{"formula": "CdCl2", "space_group": "R-3m", "share_of_atoms": 0.545, "formation_energy_eV_per_atom": -1.429, "structure_is_from": "the Materials Project"}, {"formula": "TlCdCl3", "space_group": "Pnma", "share_of_atoms": 0.455, "formation_energy_eV_per_atom": -1.38, "structure_is_from": "the Materials Project"}], "energy_above_that_mixture_meV_per_atom": 60}, "structure": {"cell": {"a": 8.885, "b": 9.518, "c": 6.507, "beta": 102.31}, "sites": [["Tl", "2a", 0, 0, 0], ["Cd", "2b", 0, 0.5, 0], ["Cd", "4h", 0, 0.279, 0.5], ["Cl", "2c", 0, 0, 0.5], ["Cl", "4i", 0.3456, 0, 0.2926], ["Cl", "8j", 0.1623, 0.2987, 0.2232]], "relaxed_in": "r²SCAN+rVV10", "before_relaxation": {"source": "a calculated one from the Alexandria database", "space_group": "C2/m", "cell": {"a": 10.91, "b": 9.154, "c": 6.727, "beta": 99.16}, "sites": [["Tl", "2a", 0, 0, 0], ["Cd", "2b", 0, 0.5, 0], ["Cd", "4h", 0, 0.2925, 0.5], ["Cl", "2c", 0, 0, 0.5], ["Cl", "4i", 0.3596, 0, 0.2926], ["Cl", "8j", 0.129, 0.2919, 0.2164]]}}, "notes_on_the_results": {"notes": ["DFT reaches this structure both by itself and after a learned potential has taken the relaxation's first steps. No distortion of lower symmetry was looked for, except any that an order of spins or orbitals brings, so the crystal may be unstable against one.", "The crystal's relaxation moved far from the starting structure.", "Through its 8 Cl, Tl shares edges with 10 Cd, and corners with 2 Tl and 2 Cd. Through its 6 Cl, Cd1 shares edges with 2 Tl and 4 Cd, and corners with 2 Tl and 4 Cd (Cd–Cl–Cd 144°). Through its 7 Cl, Cd2 shares edges with 4 Tl and 5 Cd, and corners with 3 Cd.", "The crystal's strongest bonds, judged by their lengths, formed layers before its relaxation, and now form a three-dimensional network. A bond that joins them, Tl–Cl, has shortened from 4.10 to 3.25 Å.", "No moments survive from a start with parallel spins.", "The band gap is indirect, from the zone-boundary point k = (0, 0, 0.5) to Γ. The least direct gap lies at Γ. Here k is in the reciprocal axes of the conventional cell."], "on_the_method": {"known_error": "On compounds with a large volume per atom in our tests, it missed measured formation enthalpies by 0.06 eV per atom and volumes by 1.7% on average. Its competing phases and elements may have used any of our builds. Put on one zero, their energies agreed within 0.13 meV per atom in nine of ten, but about one magnetic run in fifty ended in another state."}}, "run_times": {"relaxation_and_ground_state": ["The learned potential PET-MAD, first guess at the structure, which DFT may not use (11 atoms): 17 s on 4 vCPUs (AMD EPYC).", "Our DFT code, r²SCAN+rVV10 single point, 3 runs (11 atoms): from 11 s (24 k-points) to 23 s (30 k-points, spin-polarised) on 4 vCPUs (Intel Xeon), summing to 49 s.", "Our DFT code, r²SCAN+rVV10 relaxation, 4 runs (11 atoms): from 8 s (147 k-points, 2 steps) to 11 s (24 k-points, 7 steps) on 16 vCPUs (Intel Xeon), summing to 39 s.", "Our DFT code, r²SCAN+rVV10 relaxation (11 atoms, 24 k-points, 4 steps): 11 s on 4 vCPUs (Intel Xeon).", "Our DFT code, r²SCAN+rVV10 single point with band energies (11 atoms, 40 k-points, bands at 107 k-points): 10 s on 16 vCPUs (Intel Xeon).", "Our DFT code, r²SCAN+rVV10 single point with band energies (11 atoms, 40 k-points, bands at 35 k-points): 24 s on 4 vCPUs (Intel Xeon).", "Our DFT code, r²SCAN+rVV10+SOC single point with band energies (11 atoms, 24 k-points, bands at 11 k-points): 10 s on 16 vCPUs (Intel Xeon).", "Together these used 22 vCPU-minutes."]}}